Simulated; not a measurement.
{"material": "Immm Ti₃B₄(001) on P6₃/mmc Nb₂AlC(0001)", "family": "joints between two conductors", "design": {"substrate": "Nb2AlC", "film": "Ti3B4", "fit": 1}, "method": "One abrupt interface between two stoichiometric slabs in vacuum, at 0 K, with the film strained to the substrate. Indices are on the axes of each space group's standard setting. Each crystal was relaxed beforehand in r²SCAN+rVV10 in VASP. The learned potential PET-MAD ranked its faces and endings, and with D3 chose the arrangement, and but for magnetic metals and some other magnets set the film's thinning and inner displacements and each slab's far face, which DFT holds as they are. r²SCAN+rVV10 in our DFT code (PAW, 480 eV, dipole correction) relaxed up to 6 Å on each side of the interface, and the same atoms of each slab alone, for up to three pairs of endings. The values are those of the pair with the highest work of separation less the cost of its two cuts, which is the potential's less what the bare slabs gain in DFT.", "check_against_measurements": {"summary": "The works were compared with published values for 30 pairs. The 6 pairs of solid elements, whose values rest on estimated surface energies, were 0.27 J/m² off (root mean square), but the 24 of a metal on a carbide, nitride or boride, mostly measured as liquid drops and then raised by 28% (the median by which the solid metals' calculated surface energies exceed their liquids' measured surface tensions), were 1.3 J/m² too high on average, and their differences hardly beat predicting none (1.15 against 1.26 J/m²). The work functions of 41 faces, nearly all of elements, were 0.31 eV off, and 0.11 eV too low on average. Works between other compounds, and the distance, are unchecked. About a fifth of the library was added after this comparison: most of its magnets, ordered alloys and semimetals, every crystal of over 24 atoms, and those with Pr, Nd or a noble gas.", "properties": {"work of separation": {"bar": "missed, with an error in a change of 1.18 J/m², against a bar of 0.45 and 1.44 for predicting no change", "least_change_taken_as_resolved": "1.45 J/m²"}, "contact potential": {"bar": "missed, with an error in a change of 0.41 eV, against a bar of 0.30 and 0.82 for predicting no change", "least_change_taken_as_resolved": "0.45 eV"}}}, "warnings": ["Nothing tests how far the two crystals would react in time, or whether this interface could be grown. Other faces, endings or oxygen contents can give very different values."], "substrate": {"formula": "Nb2AlC", "space_group": "P6_3/mmc", "lattice_lengths_A": [3.097, 3.097, 13.922], "face": "(0001)", "cells_in_the_ending": 1, "outer_planes_before_relaxing": "Nb, C at 1.3 Å, Nb at 2.5 Å", "on_the_relaxed_bare_face": "each element's outermost atom lies at a depth of 0.0 Å for Nb, 1.2 Å for C and 4.7 Å for Al", "bare_work_function_eV": 4.81}, "film": {"formula": "Ti3B4", "space_group": "Immm", "lattice_lengths_A": [3.033, 3.254, 13.715], "face": "(001)", "cells_in_the_ending": 1, "outer_planes_before_relaxing": "Ti, B at 0.7 Å, B at 1.7 Å, Ti at 2.5 Å", "on_the_relaxed_bare_face": "each element's outermost atom lies at a depth of 0.0 Å for Ti and 0.7 Å for B", "note": "The lattice lengths are the unstrained crystal's, and the bare levels the strained film's.", "bare_work_function_eV": 3.84}, "fit": "5 cells of Ti₃B₄(001) on 6 of Nb₂AlC(0001), with [100] along [11-20], in 49.8 Å² and 118 atoms; the film is strained by +2.1% and −1.1% in the plane and +0.3% along its normal", "values": {"work_of_separation_J_per_m2": 3.61, "shortest_distance_across_A": 2.68, "contact_potential_eV": -0.97}, "standard_errors": {}, "definitions": {"work_of_separation_J_per_m2": "The energy to part the interface into two relaxed slabs, with the film still strained.", "shortest_distance_across_A": "The shortest distance between an atom of the substrate and one of the film.", "contact_potential_eV": "The film's work function less the substrate's, on the bare faces that join."}, "search": ["the learned potential PET-MAD, with D3's dispersion, relaxed 32 placings of 2 pairs of endings, and has a work of separation of 4.45 J/m² for this one", "Nb₂AlC ends, before relaxing and in one cell of its face, in Nb, C at 1.3 Å, Nb at 2.5 Å", "Ti₃B₄ ends, before relaxing and in one cell of its face, in Ti, B at 0.7 Å, B at 1.7 Å, Ti at 2.5 Å"], "other_endings": ["in the same DFT with Nb₂AlC ending in Al, Nb at 2.2 Å, which ranks 0.41 J/m² behind: contact potential −0.38 eV and work of separation 3.19 J/m², with a bare work function of 4.22 eV for Nb₂AlC and B–Al nearest across (its joined cell's furthest atom, of Al, moved 1.79 Å; less sure, for a rearranged joined cell)"], "bonding": "shortest distance across 2.68 Å (Ti–Nb, the film's atom first); contacts within 1.17 times their covalent radii and 0.7 Å of both atoms' shortest: Ti–Nb 28.1 per nm² at 2.68–3.50 Å", "structure": {"cell_A": [[3.097, 0.0, 0.0], [0.0, 16.09, 0.0], [0.0, 0.0, 40.32]], "symbols": "Al Nb C Nb Al Nb C Nb Al Nb C Nb Al Nb C Nb Al Nb C Nb Al Nb C Nb Al Nb C Nb Al Nb C Nb Al Nb C Nb Al Nb C Nb Al Nb C Nb Al Nb C Nb Ti B B Ti B B Ti Ti B B Ti B B Ti Ti B B Ti B B Ti Ti B B Ti B B Ti Ti B B Ti B B Ti Ti B B Ti B B Ti Ti B B Ti B B Ti Ti B B Ti B B Ti Ti B B Ti B B Ti Ti B B Ti B B Ti", "substrate_atoms": 48, "positions_from_the_learned_potential_A": [[0.0, 1.79, 7.21], [1.55, 0.89, 9.43], [3.1, 0.0, 10.67], [3.1, 1.79, 11.92], [1.55, 0.89, 14.15], [0.0, 1.81, 16.46], [0.04, 16.06, 17.63], [1.65, 0.75, 18.96], [1.55, 4.47, 7.21], [3.1, 3.57, 9.43], [1.55, 2.68, 10.67], [1.55, 4.47, 11.92], [3.1, 3.58, 14.15], [1.54, 4.47, 16.52], [1.51, 2.63, 17.77], [2.98, 3.52, 19.02], [0.0, 7.15, 7.21], [1.55, 6.26, 9.43], [3.1, 5.36, 10.67], [-0.0, 7.15, 11.92], [1.55, 6.26, 14.15], [0.0, 7.12, 16.47], [0.04, 5.36, 17.8], [1.66, 6.34, 19.05], [1.55, 9.83, 7.21], [3.1, 8.94, 9.43], [1.55, 8.05, 10.67], [1.55, 9.83, 11.92], [-0.0, 8.94, 14.15], [1.56, 9.79, 16.34], [1.52, 8.07, 17.7], [3.04, 9.07, 18.86], [0.0, 12.51, 7.21], [1.55, 11.62, 9.43], [3.1, 10.73, 10.67], [-0.0, 12.51, 11.92], [1.55, 11.62, 14.15], [3.09, 12.51, 16.27], [0.03, 10.76, 17.52], [1.58, 11.67, 18.71], [1.55, 15.19, 7.21], [3.1, 14.3, 9.43], [1.55, 13.41, 10.67], [1.55, 15.2, 11.92], [3.1, 14.3, 14.15], [1.56, 15.23, 16.33], [1.53, 13.42, 17.48], [3.06, 14.22, 18.72], [2.22, 9.77, 33.11], [0.67, 8.16, 32.44], [2.22, 11.37, 31.5], [0.67, 9.76, 30.63], [2.22, 11.37, 29.74], [0.67, 11.37, 28.82], [2.22, 9.76, 28.09], [0.67, 8.15, 26.33], [2.22, 9.76, 25.58], [0.67, 9.76, 24.68], [2.22, 11.37, 23.77], [0.66, 9.74, 22.9], [2.21, 9.72, 22.05], [0.6, 11.34, 21.23], [2.22, 6.55, 33.11], [0.67, 4.94, 32.44], [2.22, 8.15, 31.5], [0.67, 6.55, 30.63], [2.22, 8.15, 29.74], [0.67, 8.16, 28.82], [2.22, 6.55, 28.09], [0.67, 4.94, 26.33], [2.22, 6.55, 25.6], [0.67, 6.54, 24.68], [2.21, 8.14, 23.79], [0.67, 6.53, 22.91], [2.21, 6.51, 22.02], [0.68, 8.09, 21.27], [2.22, 3.33, 33.11], [0.67, 1.72, 32.44], [2.22, 4.94, 31.5], [0.67, 3.33, 30.63], [2.22, 4.94, 29.74], [0.67, 4.94, 28.82], [2.22, 3.33, 28.09], [0.67, 1.72, 26.33], [2.22, 3.33, 25.6], [0.67, 3.33, 24.69], [2.22, 4.94, 23.81], [0.68, 3.34, 22.93], [2.24, 3.35, 22.07], [0.7, 4.92, 21.29], [2.22, 0.11, 33.11], [0.67, 14.59, 32.44], [2.22, 1.72, 31.5], [0.67, 0.11, 30.63], [2.22, 1.72, 29.74], [0.67, 1.72, 28.82], [2.22, 0.11, 28.09], [0.67, 14.59, 26.33], [2.22, 0.11, 25.58], [0.67, 0.11, 24.67], [2.22, 1.73, 23.8], [0.67, 0.14, 22.89], [2.21, 0.17, 22.02], [0.64, 1.78, 21.28], [2.22, 12.98, 33.11], [0.67, 11.37, 32.44], [2.22, 14.59, 31.5], [0.67, 12.98, 30.63], [2.22, 14.59, 29.74], [0.67, 14.59, 28.82], [2.22, 12.98, 28.09], [0.67, 11.37, 26.33], [2.22, 12.98, 25.57], [0.67, 12.98, 24.66], [2.21, 14.6, 23.76], [0.67, 12.98, 22.87], [2.22, 12.98, 22.04], [0.74, 14.64, 21.23]], "relaxed_positions_A": [[0.0, 1.79, 7.21], [1.55, 0.89, 9.43], [3.1, 0.0, 10.67], [3.1, 1.79, 11.92], [1.55, 0.89, 14.15], [-0.01, 1.81, 16.46], [0.04, 16.06, 17.63], [1.63, 0.73, 18.95], [1.55, 4.47, 7.21], [3.1, 3.57, 9.43], [1.55, 2.68, 10.67], [1.55, 4.47, 11.92], [3.1, 3.58, 14.15], [1.53, 4.48, 16.52], [1.5, 2.64, 17.76], [2.98, 3.5, 19.03], [0.0, 7.15, 7.21], [1.55, 6.26, 9.43], [3.1, 5.36, 10.67], [0.0, 7.15, 11.92], [1.55, 6.26, 14.15], [-0.02, 7.16, 16.48], [0.02, 5.37, 17.78], [1.62, 6.32, 19.03], [1.55, 9.83, 7.21], [3.1, 8.94, 9.43], [1.55, 8.05, 10.67], [1.55, 9.83, 11.92], [0.0, 8.94, 14.15], [1.52, 9.82, 16.36], [1.49, 8.09, 17.71], [2.98, 9.08, 18.93], [0.0, 12.51, 7.21], [1.55, 11.62, 9.43], [3.1, 10.73, 10.67], [0.0, 12.51, 11.92], [1.55, 11.62, 14.15], [3.07, 12.52, 16.27], [-0.02, 10.76, 17.54], [1.53, 11.7, 18.72], [1.55, 15.19, 7.21], [3.1, 14.3, 9.43], [1.55, 13.41, 10.67], [1.55, 15.2, 11.92], [3.1, 14.3, 14.15], [1.56, 15.24, 16.34], [1.52, 13.42, 17.46], [3.05, 14.2, 18.73], [2.27, 9.74, 33.11], [0.72, 8.13, 32.44], [2.27, 11.34, 31.51], [0.73, 9.73, 30.64], [2.27, 11.34, 29.74], [0.73, 11.34, 28.83], [2.28, 9.73, 28.1], [0.73, 8.13, 26.33], [2.28, 9.74, 25.59], [0.73, 9.73, 24.67], [2.29, 11.33, 23.76], [0.74, 9.69, 22.9], [2.3, 9.67, 22.01], [0.7, 11.28, 21.25], [2.27, 6.52, 33.11], [0.72, 4.91, 32.44], [2.27, 8.13, 31.51], [0.73, 6.52, 30.64], [2.27, 8.13, 29.74], [0.73, 8.13, 28.83], [2.28, 6.52, 28.1], [0.73, 4.91, 26.33], [2.27, 6.52, 25.62], [0.72, 6.51, 24.69], [2.28, 8.11, 23.8], [0.72, 6.49, 22.94], [2.26, 6.48, 22.05], [0.74, 8.04, 21.3], [2.27, 3.3, 33.11], [0.72, 1.69, 32.44], [2.27, 4.91, 31.51], [0.73, 3.3, 30.64], [2.27, 4.91, 29.74], [0.73, 4.91, 28.83], [2.28, 3.3, 28.1], [0.73, 1.69, 26.33], [2.28, 3.3, 25.62], [0.73, 3.3, 24.7], [2.28, 4.91, 23.82], [0.73, 3.32, 22.95], [2.29, 3.33, 22.06], [0.74, 4.9, 21.32], [2.27, 0.08, 33.11], [0.72, 14.56, 32.44], [2.27, 1.69, 31.51], [0.73, 0.08, 30.64], [2.27, 1.69, 29.74], [0.73, 1.69, 28.83], [2.28, 0.08, 28.1], [0.73, 14.56, 26.33], [2.27, 0.08, 25.59], [0.72, 0.09, 24.67], [2.27, 1.7, 23.8], [0.71, 0.12, 22.89], [2.25, 0.15, 22.0], [0.7, 1.77, 21.3], [2.27, 12.96, 33.11], [0.72, 11.34, 32.44], [2.27, 14.56, 31.51], [0.73, 12.95, 30.64], [2.27, 14.56, 29.74], [0.73, 14.56, 28.83], [2.28, 12.95, 28.1], [0.73, 11.34, 26.33], [2.28, 12.95, 25.58], [0.73, 12.95, 24.65], [2.27, 14.57, 23.76], [0.73, 12.95, 22.87], [2.28, 12.95, 22.01], [0.78, 14.63, 21.24]], "largest_force_eV_per_A": 0.036}, "run_times": ["structure search with the learned potential PET-MAD and D3 (118 atoms): 130 s on 16 vCPUs (Intel Xeon).", "r²SCAN+rVV10 relaxation of a slab in our DFT code, 4 runs (48 to 118 atoms): 63 to 370 s each on 16 vCPUs (Intel Xeon).", "r²SCAN+rVV10 single point of a slab in our DFT code, 4 runs (48 to 118 atoms): 24 to 228 s each on 16 vCPUs (AMD EPYC, Intel Xeon).", "r²SCAN+rVV10 relaxation of a slab in our DFT code (118 atoms): 1,421 s on 16 vCPUs (Intel Xeon).", "r²SCAN+rVV10 single point of a slab in our DFT code (118 atoms): 575 s on 16 vCPUs (Intel Xeon)."]}